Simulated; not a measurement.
{"formula": "KTlSn2Br6", "space_group": "R3", "property": "orbital make-up of the electronic states", "method": {"name": "r²SCAN+rVV10, with Löwdin's projections of the states", "program": "our DFT code", "known_error": "In our tests on 61 crystals, our DFT code and VASP agreed within 0.05 eV on a centre and 1 point on a share nine times in ten, but another choice of orbitals often changes a share by 10 to 60% of itself, and typically moves a centre by 0.1 eV, or by 0.3 for an early metal's d and 0.7 for a metal's p."}, "notes": ["Our DFT code projects the states on free atoms' orbitals, made orthogonal by Löwdin's method, and our own script averages over energy, so counts and shares are approximate.", "A shell's centre is the mean energy of the middle 80% of its filled states, over all its element's atoms, and its marks are the means around their 10% and 90% points. Its count includes its share of the bonds, so a formally empty shell has one too.", "Energies are from the valence-band top, and states are counted down to −17 eV. A shell may have gaps between its marks, so its centre is a mean and needn't be a level. Weight in a distant band can pull a mark far out, and the centre too.", "The shares of the highest filled and the lowest empty state are means over any states that are degenerate with them. Those within 0.3 eV can differ, since a flatter band nearby can outweigh that state.", "The rest of the states lies in shells that aren't named, such as most elements' outer s, or in no orbital, as between the atoms. Most metals' empty p shells aren't projected on, so their neighbours' counts and shares take in part of that weight.", "These states are calculated without spin–orbit coupling, which would split Br 4p, Sn 5p and Tl 6p.", "The remaining notes are on the crystal's structure and ground state.", "Without spin–orbit coupling, the gap in r²SCAN+rVV10 of a halide of Tl or Pb is typically about 10% too narrow.", "With spin–orbit coupling a gap in r²SCAN+rVV10 is usually too narrow, so it needn't be nearer the real one than the gap without."], "caution": "The crystal's structure or ground state is in some doubt; see the notes after the results.", "structure": {"cell": {"a": 8.355, "c": 17.534}, "sites": [["K", "3a", 0, 0, 0], ["Tl", "3a", 0, 0, 0.5048], ["Sn", "3a", 0, 0, 0.2654], ["Sn", "3a", 0, 0, 0.7607], ["Br", "9b", 0.0477, 0.6285, 0.5204], ["Br", "9b", 0.0575, 0.412, 0.027]], "relaxed_in": "r²SCAN+rVV10", "starting_structure": "a calculated one from the Alexandria database"}, "values": {"filled_shells": {"K 3p": {"electrons_per_atom": 6.0, "centre_eV": -13.01, "lower_mark_eV": -13.1, "upper_mark_eV": -13.0}, "Tl 6s": {"electrons_per_atom": 2.0, "centre_eV": -4.06, "lower_mark_eV": -4.9, "upper_mark_eV": -1.1}, "Tl 6p": {"electrons_per_atom": 0.8, "centre_eV": null, "lower_mark_eV": null, "upper_mark_eV": -1.6}, "Sn 5s": {"electrons_per_atom": 1.9, "centre_eV": -5.03, "lower_mark_eV": -7.8, "upper_mark_eV": -0.5}, "Sn 5p": {"electrons_per_atom": 1.5, "centre_eV": null, "lower_mark_eV": null, "upper_mark_eV": -1.3}, "Br 4p": {"electrons_per_atom": 5.4, "centre_eV": -2.19, "lower_mark_eV": -4.0, "upper_mark_eV": -1.0}}, "shares_within_0.3_eV_of_the_valence_band_top_percent": {"Br 4p": 55, "Sn 5s": 29, "Sn 5p": 14, "the rest": 2}, "shares_within_0.3_eV_of_the_conduction_band_bottom_percent": {"Sn 5p": 63, "Tl 6p": 13, "Br 4p": 11, "Sn 5s": 1, "the rest": 11}, "shares_of_the_highest_filled_state_percent": {"Br 4p": 50, "Sn 5s": 29, "Sn 5p": 19, "the rest": 1}, "shares_of_the_lowest_empty_state_percent": {"Sn 5p": 57, "Tl 6p": 21, "Br 4p": 10, "Sn 5s": 1, "the rest": 11}}, "ground_state": {"method": "r²SCAN+rVV10", "program": "our DFT code", "energy_above_hull_meV_per_atom": 43, "magnetic_order": "none"}, "notes_on_the_results": {"notes": ["Part of Tl 6p lies far down, among the s bands, which pull its lower mark down to −14.6 eV, and can pull its centre too, which comes out at −4.40 eV, so neither is given as a value.", "Part of Sn 5p lies far down, among the s bands, which pull its lower mark down to −14.2 eV, and can pull its centre too, which comes out at −4.16 eV, so neither is given as a value.", "The highest energy at which K 3p holds most of the states is −12.96 eV, and the next band begins 2.40 eV above that.", "The remaining notes are on the crystal's structure and ground state.", "The crystal's relaxation moved far from the starting structure."]}, "run_times": {"this_property": ["Our DFT code, r²SCAN+rVV10 single point with density of states (10 atoms, 4×4×4 k-mesh, 9×9×9 k-mesh for the density of states): 35 s on 16 vCPUs (AMD EPYC)."]}}